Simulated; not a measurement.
{"formula": "MgZn11Ga", "space_group": "C2/m", "property": "electric field gradients and quadrupole couplings", "method": {"name": "r²SCAN", "program": "dft", "known_error": "In our tests on 74 crystals, 83 quadrupole couplings of various elements lay typically 10% from the measured ones, and within 25% four times in five, though small ones can be far off."}, "notes": ["The gradients are for atoms at rest. Vzz is the tensor's principal value of largest size. A coupling is the size of eQVzz/h, for the isotope's tabulated quadrupole moment Q (Stone, IAEA, INDC(NDS)-0833, 2021). A site's number counts its element's sites in the structure's order.", "At Mg, Zn1, Zn2, Zn3 and Zn4, a coarser mesh of k-points may change the gradient by up to a quarter, or by 0.04 × 10²¹ V/m² where it is small."], "caution": "Some of these results are doubtful; see the notes after them.", "values": {"sites": {"Mg": {"Vzz_1e21_V_per_m2": 0.3, "asymmetry": 0.35, "isotope": "25Mg", "quadrupole_coupling_size_MHz": 1.45, "highest_NQR_line_MHz": 0.424}, "Zn1": {"Vzz_1e21_V_per_m2": 1.16, "asymmetry": 0.61, "isotope": "67Zn", "quadrupole_coupling_size_MHz": 3.42, "highest_NQR_line_MHz": 0.966}, "Zn2": {"Vzz_1e21_V_per_m2": 1.47, "asymmetry": 0.41, "isotope": "67Zn", "quadrupole_coupling_size_MHz": 4.35, "highest_NQR_line_MHz": 1.27}, "Zn3": {"Vzz_1e21_V_per_m2": 1.55, "asymmetry": 0.95, "isotope": "67Zn", "quadrupole_coupling_size_MHz": 4.59, "highest_NQR_line_MHz": 1.22}, "Zn4": {"Vzz_1e21_V_per_m2": 2.69, "asymmetry": 0.96, "isotope": "67Zn", "quadrupole_coupling_size_MHz": 7.92, "highest_NQR_line_MHz": 2.11}, "Ga": {"Vzz_1e21_V_per_m2": 1.52, "asymmetry": 0.58, "Vzz_axis": "at 83° to its shortest bond (to Zn)", "isotope": "69Ga", "quadrupole_coupling_size_MHz": 6.28, "highest_NQR_line_MHz": 3.31}}}, "structure": {"cell": {"a": 5.189, "b": 12.301, "c": 6.704, "beta": 112.18}, "sites": [["Mg", "2a", 0, 0, 0], ["Zn", "2c", 0, 0, 0.5], ["Zn", "4e", 0.25, 0.25, 0], ["Zn", "8j", 0.1119, 0.3908, 0.2157], ["Zn", "8j", 0.1628, 0.1778, 0.3513], ["Ga", "2d", 0, 0.5, 0.5]], "relaxed_in": "r²SCAN", "starting_structure": "a calculated one from the Alexandria database"}, "ground_state": {"method": "r²SCAN", "program": "dft", "energy_above_hull_meV_per_atom": 61, "magnetic_order": "none"}, "notes_on_the_results": {"notes": ["At Ga, a coarser mesh of k-points changes the gradient by 11%.", "By Löwdin's projections, Ga's p orbital along the axis of Vzz holds 1.23 electrons, and the two across it 1.22 each on average. These counts move charge from anions to cations, so they compare only between sites with like neighbours, and to about 0.03 electron. In our tests an imbalance of under 0.2 electron followed the gradient poorly.", "Where the asymmetry is near 1, Vzz's sign and axis say little."]}, "run_times": {"this_property": ["r²SCAN single point with electric field gradients, 2 runs (13 atoms): 20 s (450 k-points) and 34 s (960 k-points) on 16 vCPUs (AMD EPYC).", "r²SCAN single point (13 atoms, 450 k-points): 25 s on 16 vCPUs (AMD EPYC).", "Together these used 21 vCPU-minutes."]}}